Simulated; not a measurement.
{"formula": "Hf2CoPt9", "space_group": "P4/mmm", "property": "magnetic ground state among collinear orders", "method": {"name": "r²SCAN", "program": "dft", "known_error": "On metals of V to Ni other than oxides and halides in our tests, it told rightly whether a magnet has a net moment or is an antiferromagnet in 82 of 96, made strong magnets' net moments 14% too large on average, and gave moments to 13 of 22 that have no magnetic order. Its competing phases and elements may have used any of our builds. Put on one zero, their energies agreed within 0.13 meV per atom in nine of ten, but about one magnetic run in fifty ended in another state."}, "notes": ["The moments are spins alone, and a site's is that within a sphere whose radius is about 0.4 of its atom's shortest bond.", "The values with spin–orbit coupling rest on a further run, with no atom moved and the spins started along c. All the others leave it out.", "r²SCAN puts the magnetic metals Cr, Fe and Co too low in energy beside many of their compounds, so one that has been made can seem unstable, most of all where that element is among its competing phases.", "Plain r²SCAN's moments in the antiferromagnetic metals that we tested were about right where the measured ones are large, but 1 to 2 μB too high where those are about 2 μB or less. Plain r²SCAN also gives moments, small or large, to many metals that have no magnetic order."], "caution": "Some of these results are doubtful; see the notes after them.", "structure": {"cell": {"a": 3.972, "c": 11.854}, "sites": [["Hf", "2g", 0, 0, 0.3264], ["Co", "1a", 0, 0, 0], ["Pt", "1c", 0.5, 0.5, 0], ["Pt", "2e", 0, 0.5, 0.5], ["Pt", "2h", 0.5, 0.5, 0.3314], ["Pt", "4i", 0, 0.5, 0.1618]], "relaxed_in": "r²SCAN", "starting_structure": "a calculated one from the Alexandria database"}, "values": {"magnetic_order": "antiferromagnetic", "kind_of_order_is_decided_in_this_method": true, "net_moment_μB_per_formula_unit": 0.0, "site_moments_μB": {"Co": [2.44, -2.44]}, "with_spin_orbit": {"sizes_of_spin_moments_μB": {"Co": 2.42}}, "without_it_on_the_same_k_points": {"sizes_of_spin_moments_μB": {"Co": 2.44}}, "list_of_orders": [{"order": "the ground state's order (spins opposed in half of the Co–Co pairs at 3.97 Å and none at 11.87 Å)", "energy_meV_per_magnetic_atom": -20}, {"order": "spins opposed in half of the Co–Co pairs at 3.97 Å and all at 11.87 Å", "energy_meV_per_magnetic_atom": -18.0}, {"order": "spins opposed in none of the Co–Co pairs at 3.97 Å and all at 11.87 Å", "energy_meV_per_magnetic_atom": -4.5}, {"order": "parallel spins", "energy_meV_per_magnetic_atom": 0}, {"order": "spins opposed in all of the Co–Co pairs at 3.97 Å and all at 11.87 Å", "energy_meV_per_magnetic_atom": 8.3}]}, "ground_state": {"method": "r²SCAN", "program": "dft", "energy_above_hull_meV_per_atom": 3}, "notes_on_the_results": {"notes": ["By their coarse meshes of k-points, the list's energies can be several meV off.", "Spins are opposed in half of the Co–Co pairs at 3.97 Å and in all at 5.62 Å. The spins form alternating (100) layers, 4.0 Å apart.", "This is the lowest state found from seven collinear starts. The list's distances and energies, per Co, are from rougher runs with fewer k-points, on the structure relaxed from parallel spins. With the two compared states relaxed and with the full k-points, this state lies 89 meV per Co below parallel spins. The list leaves out further states, from +108 up.", "In its magnetic order, a distortion shifts atoms by up to 0.02 Å, which is averaged out in the structure that is given."]}}